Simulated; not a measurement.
{"formula": "Fr2CaBr2Cl2", "space_group": "I4/mmm", "property": "refractive index and optical absorption", "method": {"name": "r²SCAN+rVV10 by independent particles, moved to HSE06's gap, without excitons, local fields, phonons or spin–orbit coupling", "program": "dft", "known_error": "In our tests on 54 crystals with direct gaps over 1.2 eV, it missed the refractive index measured below the gap by 3% on average, while Abbe numbers were about a quarter too high, and absorption near the edge was often only half the measured."}, "notes": ["The onsets rest on HSE06's gap, which is too narrow in such halides, and leave out excitons, which lower a real edge and so take back part of that error. In our tests on five, that gap lay from 1.5 eV under the measured edge of absorption to 0.3 above it.", "The remaining notes are on the crystal's structure and ground state.", "Nearly all the compounds of Fr from which the hull is built are copies of like elements' compounds, so a missing competing phase is likelier than usual.", "The gap of a halide in r²SCAN+rVV10 is typically 25 to 35% too narrow, by our tests.", "With spin–orbit coupling a gap in r²SCAN+rVV10 is usually too narrow, so it needn't be nearer the real one than the gap without."], "caution": "Some of these results are doubtful; see the notes after them.", "structure": {"cell": {"a": 5.394, "c": 18.174}, "sites": [["Fr", "4e", 0, 0, 0.36], ["Ca", "2a", 0, 0, 0], ["Br", "4e", 0, 0, 0.1587], ["Cl", "4c", 0, 0.5, 0]], "relaxed_in": "r²SCAN+rVV10", "starting_structure": "a guess, made by putting other elements into another crystal's structure, with its cell estimated from like compounds, by learned potentials and a fit to DFT's volumes"}, "values": {"refractive_index_at_long_wavelengths": 1.69, "electronic_permittivity": 2.87, "refractive_index_at_589_nm": 1.72, "refractive_index_at_589_nm_by_polarisation": {"across c": 1.71, "along c": 1.73}, "birefringence_at_long_wavelengths": 0.011, "birefringence_at_589_nm": 0.012, "abbe_number": 41, "onset_of_direct_absorption_at_1_per_μm_eV": 5.76, "onset_above_band_gap_eV": 0.09, "onset_of_direct_absorption_at_10_per_μm_eV": 6.58, "direct_absorption_at_589_nm_per_μm": 0, "efficiency_of_an_ideal_solar_cell_0.5_μm_thick_by_direct_absorption_percent": 0.0}, "ground_state": {"method": "r²SCAN+rVV10", "program": "dft", "energy_above_hull_meV_per_atom": 0, "magnetic_order": "none"}, "notes_on_the_results": {"notes": ["Every transition is moved up by 0.64 eV, which makes the least direct gap 5.72 eV, as in HSE06. The band gap in HSE06 is 5.67 eV, and without phonons nothing is absorbed between the two.", "The transition across r²SCAN+rVV10's least direct gap, at Γ, is allowed: its Kane energy 2|p|²/m is 4.62 eV, as a mean over polarisations (6.9 across c and 0.00 along c). That is summed over the 2 transitions within about 0.03 eV of the lowest. Another strong transition lies only 0.07 eV higher, and isn't counted.", "The polarisations' onsets lie close together: their spread, from where one reaches 1 per μm to where all do, is 0.06 eV.", "Up to 13 eV, the mean ε₂, smoothed by 0.1 eV, has peaks of 3.2 at 7.1 eV, 3.8 at 9.0 eV and 3.8 at 9.8 eV.", "Spin–orbit coupling, which is left out, narrows the least direct gap by 0.22 eV, and may move the onsets by as much."]}, "run_times": {"this_property": ["HSE06 single point with band energies (7 atoms, 25 k-points, bands at 4 k-points): 11 s on 16 vCPUs (Intel Xeon).", "r²SCAN+rVV10 single point with independent-particle optics, 2 runs (7 atoms, 64 k-points): 40 s (1 k-point for the optics, 30 empty bands) and 1.7 min (50 empty bands, k·p interpolation between the k-points) on 4 vCPUs (Intel Xeon).", "Together these used 12 vCPU-minutes."]}}